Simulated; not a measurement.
{"formula": "Ni(OH)2", "space_group": "P-3m1", "property": "lattice thermal conductivity", "of": {"temperature_K": 300}, "method": {"name": "harmonic phonons by finite displacements in r²SCAN+U+rVV10", "program": "Our DFT code for the forces and phonopy 4.13 for the interpolation, with our own scripts for the force constants and sums", "known_error": "In our tests of r²SCAN, 11 of 136 crystals with a measured structure had an imaginary mode, and in 7 crystals whose lowest mode was at 20i to 73i cm⁻¹, VASP's lay within 9 cm⁻¹ of it."}, "notes": ["The remaining notes are on the crystal's structure and ground state.", "In our tests on oxides of divalent Mn or Ni, the gap in r²SCAN with a U was mostly too narrow, by up to 1.8 eV.", "r²SCAN+U+rVV10 can choose the wrong magnetic order, or give one to a crystal that really has none."], "caution": "Some of these results are doubtful; see the notes after them.", "structure": {"cell": {"a": 3.124, "c": 4.474}, "sites": [["Ni", "1a", 0, 0, 0], ["O", "2d", "1/3", "2/3", 0.2267], ["H", "2d", "1/3", "2/3", 0.4421]], "relaxed_in": "r²SCAN+U+rVV10 (U = 2.4 eV on Ni)", "starting_structure": "a calculated one from the Materials Project"}, "values": {"conductivity_W_per_m_K": null}, "ground_state": {"method": "r²SCAN+U+rVV10", "program": "our DFT code", "energy_above_hull_meV_per_atom": 0, "magnetic_order": "antiferromagnetic"}, "notes_on_the_results": {"notes": ["No conductivity was calculated, since the Boltzmann equation needs every phonon to be real.", "There are imaginary modes at 1 of the 9 wavevectors that were calculated. The lowest calculated mode is 77i cm⁻¹ at K. It has 45% of its kinetic energy on Ni, 40% on H and 15% on O. H moves furthest. So the crystal would distort at 0 K, unless zero-point motion prevents it. Heat can make such a structure stable, which harmonic phonons can't show."]}, "run_times": {"this_property": ["Our DFT code, r²SCAN+U+rVV10 single point (10 atoms, 144 k-points, spin-polarised): 7 s on 4 vCPUs (AMD EPYC).", "Our DFT code, r²SCAN+U+rVV10 single point, 44 runs (spin-polarised): from 4 s (10 atoms, 144 k-points) to 18 s (40 atoms, 36 k-points) on 16 vCPUs (AMD EPYC), summing to 8.5 min.", "Our DFT code, PBEsol+U single point (10 atoms, 144 k-points, spin-polarised): 3 s on 4 vCPUs (AMD EPYC 9R45).", "Our DFT code, PBEsol+U relaxation, 2 runs (10 atoms, spin-polarised): 8 s (576 k-points, 2 steps) and 9 s (144 k-points, 9 steps) on 4 vCPUs.", "Our DFT code, PBEsol+U single point with band energies, 2 runs (10 atoms, 576 k-points, spin-polarised): 6 s (bands at 17 k-points) and 9 s (bands at 122 k-points) on 4 vCPUs.", "Our DFT code, PBEsol+U DFPT permittivity and Born charges with their ground state (10 atoms, 144 k-points, 192-point k-mesh for the field's response in a reduced basis, 1,600-point k-mesh for the sum of the electric susceptibility, spin-polarised): 1.7 min on 16 vCPUs (AMD EPYC).", "phonopy, phonon spectrum and thermal properties from given force constants (5 atoms): 3 s on 4 vCPUs (AMD EPYC).", "phonopy, phonon density of states from given force constants (5 atoms): 2 s on 4 vCPUs (AMD EPYC).", "Together these used 2.8 vCPU-hours."]}}